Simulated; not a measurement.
{"formula": "Ac3CrN5", "space_group": "I4/mcm", "property": "refractive index and optical absorption", "method": {"name": "r²SCAN by independent particles, moved to HSE06's gap, without excitons, local fields, phonons or spin–orbit coupling", "program": "dft"}, "notes": ["The onsets share the error of HSE06's gap. In our tests on eight compounds of Cr, Fe, Co or Ni without moments, HSE06's gap was always wider than the measured one, by 0.5 to 2.3 eV, about as much as it lay above plain r²SCAN's.", "The remaining notes are on the crystal's structure and ground state.", "With spin–orbit coupling a gap in r²SCAN is usually too narrow, so it needn't be nearer the real one than the gap without."], "caution": "Some of these results are doubtful; see the notes after them.", "values": {"refractive_index_at_long_wavelengths": 2.85, "electronic_permittivity": 8.11, "refractive_index_at_589_nm": 3.2, "refractive_index_at_589_nm_by_polarisation": {"across c": 3.14, "along c": 3.35}, "birefringence_at_long_wavelengths": 0.084, "birefringence_at_589_nm": 0.216, "abbe_number": null, "onset_of_direct_absorption_at_1_per_μm_eV": 1.92, "onset_above_band_gap_eV": 0.68, "onset_of_direct_absorption_at_10_per_μm_eV": 2.56, "direct_absorption_at_589_nm_per_μm": 5.3, "efficiency_of_an_ideal_solar_cell_0.5_μm_thick_by_direct_absorption_percent": 20.0}, "structure": {"cell": {"a": 7.134, "c": 11.48}, "sites": [["Cr", "4b", 0, 0.5, 0.25], ["Ac", "4a", 0, 0, 0.25], ["Ac", "8h", 0.1757, 0.6757, 0], ["N", "4c", 0, 0, 0], ["N", "16l", 0.1369, 0.6369, 0.3411]], "relaxed_in": "r²SCAN", "starting_structure": "a calculated one from the Alexandria database"}, "ground_state": {"method": "r²SCAN", "program": "dft", "energy_above_hull_meV_per_atom": 0, "magnetic_order": "none"}, "notes_on_the_results": {"notes": ["The shift to HSE06's gap, of 0.63 eV, is probably set by d or f levels. It would then be false for the other transitions, and this spectrum far from the real one.", "Every transition is moved up by 0.63 eV, which makes the least direct gap 1.25 eV, as in HSE06. That is also its band gap, to within 0.02 eV.", "The transition across r²SCAN's least direct gap, at Γ, is weak: its Kane energy 2|p|²/m is 0.07 eV, as a mean over polarisations (0.11 across c and 0.00 along c). That is summed over the 2 transitions within about 0.03 eV of the lowest. The first transition at that point whose mean Kane energy is 1 eV or more lies 2.05 eV higher.", "Direct absorption that is under 1 per μm, but can still matter in a thick piece, begins at the least direct gap of 1.25 eV.", "The polarisations' onsets lie close together: their spread, from where one reaches 1 per μm to where all do, is 0.07 eV.", "Up to 8 eV, the mean ε₂, smoothed by 0.1 eV, has peaks of 6.6 at 3.4 eV, 7.7 at 5.0 eV and 9.5 at 6.4 eV.", "Light of 589 nm lies above the direct gap, so the index there is the real part of a complex one, which we haven't tested and which can change fast with the wavelength. The mean index rises by 0.2405 from 656 to 486 nm, for an Abbe number of 9.1, which doesn't count, since the crystal absorbs at or near those wavelengths.", "Sunlight (AM1.5G) offers 38.1 mA/cm² above the band gap of 1.24 eV, of which a film 500 nm thick on a mirror, with no reflection at its front, absorbs 23.3. With only the radiative loss of a perfect absorber with that gap, a film's efficiency would be 20.0%. That is as uncertain as the absorption near the edge.", "The shift exceeds the gap that it corrects, so the strength of the absorption near the edge is uncertain.", "Spin–orbit coupling, which is left out, narrows the least direct gap by 0.17 eV, and may move the onsets by as much. The absorption at 589 nm could then be much stronger.", "The remaining notes are on the crystal's structure and ground state.", "At its size, the gap in r²SCAN is typically 20 to 40% too narrow, by our tests, and can be under half the real one."], "on_the_method": {"known_error": "In our test on pyrite, in which so large a shift was set by d levels, this method put the edge of absorption over 1 eV too high."}}, "run_times": {"this_property": ["HSE06 single point with band energies (18 atoms, 32 k-points, bands at 2 k-points): 29 s on 32 vCPUs (Intel Xeon).", "r²SCAN single point with independent-particle optics, 2 runs (18 atoms, 5×5×5 k-mesh): 78 s (1 k-point for the optics, 107 empty bands) and 18 min (142 empty bands, k·p interpolation between the k-points) on 4 vCPUs (Intel Xeon).", "Together these used 92 vCPU-minutes."]}}